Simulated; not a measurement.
{"film": "amorphous Ga–Zn oxide (Ga:Zn = 1:2)", "defect": "one added H", "method": "Plane-wave PAW DFT in VASP 6.6.1, with the potentials In_d, Ga_d_GW, Zn, O and H, at 450 eV, in a periodic amorphous cell of about 72 metal atoms, made self-consistent at the one k-point (¼, ¼, ¼). Each run begins with a rough one in PBEsol, which in a charged cell gives a BRMIX warning, as it starts from neutral atoms. Every run is a single point at a structure that r²SCAN relaxed in our DFT code, in a cell that a learned potential had quenched. A defect's structure is a minimum from a search about one site. It needn't be the lowest there, nor its charge the stable one. The cell has one defect for about 100 O, and a uniform background cancels any charge. Its O are matched to the perfect film's by the least movement, which also names any vacant site, and a distance from the defect is from the nearest of that site and its H. r²SCAN and LAK are meta-GGAs, and HSE06 is a screened hybrid. A quadrupole coupling, as NMR sees it, is C_Q = eQV_zz/h, where V_zz is the largest principal value in size of the electric field gradient at the nucleus, with the atoms at rest and no spin. η is that tensor's asymmetry, from 0 to 1, and near 1 the sign of C_Q means little. Q is 2.85783 for ²H, −25.58 for ¹⁷O, 772 for ¹¹⁵In, 107 for ⁷¹Ga and 122 for ⁶⁷Zn, in mb (Pyykkö, Mol. Phys. 116, 1328, 2018), the last good to 8%. The cores are frozen, so their polarisation is left out. The atoms described are any H, any hydroxyl's O, the nearest metal to any H on metal and, where electrons are trapped, the nearby metal or pair of metals whose spheres gain most s electrons in r²SCAN. Beside an H, those must also match the metals that hold the electrons in our DFT code. If that leaves no O or no metal, the most changed one is added, which is that within 4 Å whose 1s level the defect moves most, up or down. In, Ga and Zn count as bonded to O within 2.65, 2.35 and 2.5 Å, and to H within 2.45, 2.2 and 2.25, and H to O within 1.3.", "film's_making": "The film is modelled by 7 cubic, periodic and stoichiometric cells of 156 atoms, with no surface and no hydrogen of their own. A learned potential cooled each from a melt, at 30 K/ps from 1,900 to 700 K, at no pressure. Most compositions were cooled more slowly, but those like this one then tend to crystallise. 1 more of this film's cells was dropped for beginning to crystallise. r²SCAN relaxed the cells to zero pressure, though a cube keeps a shear stress of about 1 GPa, and aged them: it put a vacancy (neutral, and +2) or a proton at each O, or a hydride beside each metal atom, relaxed, undid that and relaxed again, and kept any form that was over 0.04 eV lower with no O–O or metal–metal bond. A wider search can still find lower ones. A sputtered or ALD film isn't made so, and its structure may differ.", "known_errors": "Against PySCF's r²SCAN with all electrons in 11 small molecules, the gradients at In, Ga and Zn were on average 10 to 12% too small with the usual potentials, and 2 to 4% with semicore ones, which free the next s and p shells. With either they were about 4% too small at O, and 3% too large at H. In four cells of amorphous InGaZnO₄, semicore potentials raised In's by 10%, Ga's by 9% and Zn's by 4%. No value here is corrected for that. In five defects' cells with the usual potentials, a cutoff of 600 eV or four k-points moved an element's in r²SCAN by under 1% on average. No larger cell was tried, and no second code has repeated a film.", "lab_check": "Against seven measured couplings of Zn, Ga and O in crystalline oxides and hydroxides, r²SCAN's median miss was 20%, which misses our bar of 15%, LAK's 20% and HSE06's 18%. r²SCAN's were 20 to 26% too small at three Ga, 43% at the one Zn, and up to 17% too large at three O. With semicore potentials, which we tried afterwards, its median miss was 18%. We found none at In or H, or in a film.", "series": "Quadrupole couplings: added H atoms in amorphous Ga–Zn oxide (Ga:Zn = 1:2)", "cell": {"name": "cell 1, site 154", "atoms_with_no_defect": "Ga24 Zn48 O84", "side_Å": 12.56, "film's_density_g/cm³": 5.14}, "charge": "+1", "hydrogen_is": "a hydroxyl", "atoms_within_4_Å_of_the_defect_or_described_below,_by_their_numbers_in_this_cell,_xyz_in_Å": "H 156: 0.00 0.00 0.00; O 79: -0.45 0.76 -0.42; O 154: 0.81 -1.14 1.74; Zn 28: -1.26 1.78 1.13; Zn 26: 1.10 2.19 -0.51; Zn 61: -0.81 0.04 -2.39; O 122: 2.51 0.96 -0.81; O 92: 0.63 -1.24 -2.44; Zn 54: 2.30 -0.88 -1.44; Ga 20: -0.75 -0.76 2.72; O 81: -2.17 -1.26 1.66; O 142: -0.67 1.07 2.90; Zn 34: 1.19 -2.91 0.84; O 98: 0.26 3.07 1.10; Zn 69: -0.09 -2.88 -1.74; O 86: -2.65 -0.48 -2.28; Zn 37: -3.36 0.77 -1.03; O 141: 2.73 -2.38 -0.29; Ga 14: 2.33 -0.66 2.71; O 76: 2.63 1.17 2.26; Zn 31: 0.95 2.23 2.76; O 126: -0.70 -3.62 0.01; O 140: -2.90 2.32 0.31; Zn 68: 3.76 0.63 0.69; Ga 13: -2.08 -3.09 1.17; O 139: -0.54 1.42 -3.69", "nuclei": [{"nucleus": "²H of atom 156", "is": "a hydroxyl's H", "neighbours_(and_how_many_O_each_metal_has)": "nearest O at 0.972 and 2.23 Å; its O has Zn at 2.03 Å (4 O), Zn at 2.12 Å (4 O), Zn at 2.13 Å (4 O)", "C_Q_MHz": {"r²SCAN": 0.281, "LAK": 0.281, "HSE06": 0.282}, "η": {"r²SCAN": 0.03, "LAK": 0.04, "HSE06": 0.03}}, {"nucleus": "¹⁷O of atom 79", "is": "a hydroxyl's O", "neighbours_(and_how_many_O_each_metal_has)": "Zn at 2.03 Å (4 O), Zn at 2.12 Å (4 O), Zn at 2.13 Å (4 O); H at 0.972 Å", "from_the_defect_Å": 0.97, "in_the_perfect_film": "Zn at 1.94 Å (4 O), Zn at 1.96 Å (4 O), Zn at 2.12 Å (4 O), Zn at 2.12 Å (4 O)", "moved_from_there_Å": 0.75, "in_the_perfect_film_in_r²SCAN": {"C_Q_MHz": 5.05, "η": 0.22}, "C_Q_MHz": {"r²SCAN": -6.11, "LAK": -6.46, "HSE06": -6.16}, "η": {"r²SCAN": 0.44, "LAK": 0.38, "HSE06": 0.45}}, {"nucleus": "⁶⁷Zn of atom 28", "is": "the most changed metal within 4 Å", "neighbours": "O at 1.91, 1.99, 1.99 and 2.03 Å; nearest metal Zn at 2.78 Å", "from_the_defect_Å": 2.46, "in_the_perfect_film": "O at 1.92, 1.94, 2.01 and 2.02 Å; nearest metal Zn at 2.74 Å", "moved_from_there_Å": 0.17, "in_the_perfect_film_in_r²SCAN": {"C_Q_MHz": 18.3, "η": 0.56}, "C_Q_MHz": {"r²SCAN": -19.7, "LAK": -20.0, "HSE06": -20.5}, "η": {"r²SCAN": 0.48, "LAK": 0.49, "HSE06": 0.47}}], "other_atoms_within_4_Å": {"columns": "the atom (and its neighbours), its distance from the defect in Å, C_Q in MHz in the perfect film in r²SCAN, the same here in r²SCAN, LAK and HSE06, and η here in r²SCAN", "rows": ["O 154 (Ga2Zn) 2.23 5.01 4.43 4.19 4.58 0.43", "Zn 26 (4 O) 2.51 19.5 29.6 30.2 30.0 0.54", "Zn 61 (4 O) 2.53 14.0 26.5 27.0 27.1 0.20", "O 122 (Zn4) 2.80 -2.19 -2.43 -2.32 -2.52 0.59", "O 92 (Zn4) 2.81 2.02 -2.17 -2.11 -2.20 0.93", "Zn 54 (4 O) 2.86 14.6 12.3 12.6 12.6 0.67", "Ga 20 (4 O) 2.93 8.7 10.9 10.9 11.3 0.63", "O 81 (Ga3) 3.01 4.77 4.62 4.24 4.86 0.53", "O 142 (GaZn3) 3.16 1.96 2.16 2.10 2.24 0.82", "Zn 34 (4 O) 3.26 -12.2 -14.0 -14.2 -14.5 0.49", "O 98 (GaZn3) 3.27 -3.06 -2.34 -2.18 -2.46 0.33", "Zn 69 (4 O) 3.37 -12.3 -12.1 -12.3 -12.7 0.55", "O 86 (Zn3, was Zn4) 3.53 5.02 5.10 4.71 5.29 0.58", "Zn 37 (4 O) 3.60 -14.4 -20.8 -21.1 -21.8 0.69", "O 141 (GaZn3) 3.64 1.46 1.65 1.62 1.68 0.51", "Ga 14 (4 O) 3.64 17.9 16.6 16.7 17.3 0.62", "O 76 (GaZn3) 3.66 1.79 1.84 1.76 1.89 0.68", "Zn 31 (4 O) 3.67 -23.3 -23.6 -23.8 -24.8 0.22", "O 126 (GaZn3) 3.69 3.31 3.28 3.02 3.47 0.56", "O 140 (Ga2Zn2, was Ga2Zn) 3.73 -3.31 -1.69 -1.63 -1.75 0.90", "Zn 68 (4 O) 3.88 35.8 36.9 37.5 37.2 0.43", "Ga 13 (4 O) 3.90 16.3 15.9 16.1 -16.8 1.00", "O 139 (Zn4) 3.99 2.30 2.72 2.50 2.84 0.34"]}, "run_times": ["r²SCAN ground state, with core levels and field gradients, in VASP, 2 runs (156 to 157 atoms): 458 to 521 s each on 16 vCPUs (AMD EPYC).", "LAK ground state, with core levels and field gradients, in VASP (157 atoms): 390 s on 16 vCPUs (AMD EPYC).", "HSE06 ground state, with core levels and field gradients, in VASP (157 atoms): 3,104 s on 16 vCPUs (Intel Xeon)."]}